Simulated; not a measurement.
{"case": "In in place of Ge at the interface of Al(001) on Ge(001)", "method": "The results below are calculated by density functional theory, and not measured. Each follows the name of its functional. The learned potential PET-MAD relaxed 140 starting structures. From its lowest and displacements of the best, r²SCAN in our DFT code (PAW, 500 eV, Gaussian smearing of 0.1 eV) relaxed 18 to 0.02 eV/Å on a shifted 3×3 k-mesh, and gave the listed sites' values on 5×5. The slab has a dipole correction. Its two ends are held, at the distance that PET-MAD's relaxation or else the clean cell gave, unless r²SCAN's stress across it was over 0.3 GPa and so reset that. HSE06, also in our DFT code, ran on the whole cell at r²SCAN's structures. Its value is its difference from r²SCAN on 3×3, added to r²SCAN's. Taking that on 2×2 instead moves the energies and shifts that are given by up to 0.03 eV. For 1 of HSE06's sites our DFT code warned that a state with a gap or unpaired electrons might lie lower, which wasn't pursued. Band edges are the bulk crystal's in the same functional, placed in the cell by the potential at its atoms. For the lower density, only each region's lowest site, and any undistorted rival of a distorted one, were relaxed again by r²SCAN in a wider cell, with spin where they had it and values on 3×3. The meshes leave a change of under about 0.03 eV between the densities unresolved. A site has spin only where a moment is given. Nothing has spin–orbit coupling.", "check_against_measurements": "This method failed its check against measurements: r²SCAN missed 14 segregation and partition energies at silicides and germanides by 0.46 eV (root mean square), against 0.28 eV for guessing zero, though nearly all of those rest on one study each and about half weren't at equilibrium. Its shifts at the lowest site missed 22 measured changes in the effective barrier, mostly at unknown densities of dopant, by 0.26 eV, against 0.29 eV for guessing no change, and had the right sign for only 11 of the 15 that were 0.1 eV or more. No measurement tested the segregation energy from the semiconductor's interior, which site is lowest, the barriers themselves, or any value in HSE06 or at the lower density.", "numerical_checks": "In 24 cases at contacts, r²SCAN single points in VASP came within 0.08 eV of our DFT code's for one segregation energy each and any shift, and a finer k-mesh moved those by up to 0.04 eV. A longer search found no lower site for that energy but for a form of Se in Si that only a dense sheet can take. A slab thinner by a fifth moved four dopants' energies at one contact by up to 0.07 eV from the semiconductor's interior and 0.13 eV from the metal's.", "limits": "This is one ordered interface at 0 K, with one dopant atom in each cell. It has no steps, dislocations, vacancies, clusters or second phases, which can dominate a real sample, and nothing tests whether so much of the dopant would dissolve.", "interface": "Calculated figures here are r²SCAN's, unless another method is named. Al (fcc, space group Fm-3m, with a = 3.99 Å before straining) is laid with its (001) face on Ge(001), and its [1 0 0] direction along the semiconductor's [1 1 0]. The semiconductor has r²SCAN's own lattice, and the contact is strained to fit it, by +0.5% both along that direction and across it. This orientation was picked because it fits a small cell, and needn't be the one in which a real film grows. The Ge ends in a plane of 4 Ge. The next plane has 8 Al, and the one over it 8 Al. The bonds from the semiconductor to the contact, up to 1.2 times the sum of the covalent radii, are 16 Ge–Al of 2.63 to 2.77 Å. The slab has 28 Å of the semiconductor under 16 Å of the contact. The contact's far face is held on the strained crystal's sites, and is bare. Hydrogen closes every bond of the semiconductor's far face. The learned potential PET-MAD searched over where the contact begins and how the two lie, with single atoms of Al added or removed, and r²SCAN relaxed 9 of its lowest structures. The lowest of those was taken. Short anneals with that potential then found no lower arrangement of the same atoms. The search may have missed a lower structure, and kept only abrupt ones, so any mixing or further reaction of the two crystals is left out. The structure wasn't compared with a measured one.", "definitions": "The segregation energy is that of the cell with In on the lowest site found at the interface, less that with it on the lowest found in one side's interior, both in place of Ge. It is negative where the dopant prefers the interface, which reaches from about 4.1 Å under the boundary to 3.9 Å over it. The boundary is the height at which Ge, below, meets Al. The energies in sites count from that lowest site at the interface. Every cell is neutral and has one dopant, so in an interior too the dopants form a sheet. Its carriers can pass to the other side, 1 to 2 nm away, so that reference isn't a bulk crystal's at a set Fermi level. The shift is the doped cell's barrier for electrons less the clean cell's, from the electrostatic potential at the deep atoms of each side, so that it includes any band bending in the first 1 to 2 nm. The barrier for holes changes by as much the other way. A barrier lies between the Fermi level and a band edge of bulk Ge, and is negative where the Fermi level is in that band. In was also tried in place of Al or as an interstitial, with DFT only where the potential put that near the lowest. Sites that replace different atoms are compared at the chemical potentials that the crystals Ge and Al set.", "warnings": ["Some of these results are doubtful; see the notes after them."], "dopant_density_in_1e14_per_cm2": 1.55, "segregation_energy_eV": {"from the interior of Ge": {"r2SCAN": -0.81, "HSE06": -0.93}}, "electron_barrier_shift_eV": {"r2SCAN": 0.09, "HSE06": 0.11}, "lowest_site_at_the_interface": {"relaxed_in": "r2SCAN", "place": "the second atomic layer of Ge", "sort": "in place of Ge", "height_over_the_boundary_A": -2.4, "neighbours": "4 Ge at 2.57 to 2.69 Å", "replaces_atom": 79}, "barriers_eV": {"r2SCAN": {"clean": {"for electrons": 0.16, "for holes": 0.19}, "doped": {"for electrons": 0.25, "for holes": 0.1}}, "HSE06": {"clean": {"for electrons": 0.41, "for holes": 0.34}, "doped": {"for electrons": 0.52, "for holes": 0.23}}}, "at_a_lower_density_in_r2SCAN": {"dopant_density_in_1e14_per_cm2": 0.78, "segregation_energy_eV": {"from the interior of Ge": null}, "electron_barrier_shift_eV": null, "neighbours_at_the_interface": "4 Ge at 2.59 to 2.70 Å"}, "over_all_sorts_of_site_in_r2SCAN": {"lowest_sort": {"at the interface": "in place of Ge", "inside Ge": "in place of Ge", "inside Al": "in place of Al"}, "segregation_energy_eV": {"from the interior of Ge": -0.81, "from the interior of Al": -0.91}, "electron_barrier_shift_eV": 0.09}, "sites": [{"relaxed_in": "r2SCAN", "place": "the interior of Ge", "sort": "in place of Ge", "height_over_the_boundary_A": -15.2, "neighbours": "4 Ge at 2.56 Å", "replaces_atom": 40, "counts_as_the_interface": false, "energy_eV": {"r2SCAN": 0.81, "HSE06": 0.93}, "raises_the_upper_ends_levels_against_the_lowers_by_eV": {"r2SCAN": -0.32}}, {"relaxed_in": "r2SCAN", "place": "the sixth atomic layer of Ge", "sort": "in place of Ge", "height_over_the_boundary_A": -8.1, "neighbours": "4 Ge at 2.56 Å", "replaces_atom": 45, "counts_as_the_interface": false, "energy_eV": {"r2SCAN": 0.68}, "raises_the_upper_ends_levels_against_the_lowers_by_eV": {"r2SCAN": -0.25}}, {"relaxed_in": "r2SCAN", "place": "the third atomic layer of Ge", "sort": "in place of Ge", "height_over_the_boundary_A": -3.8, "neighbours": "4 Ge at 2.56 to 2.58 Å", "replaces_atom": 78, "counts_as_the_interface": true, "energy_eV": {"r2SCAN": 0.5, "HSE06": 0.52}, "electron_barrier_shift_eV": {"r2SCAN": 0.17, "HSE06": 0.23}}, {"relaxed_in": "r2SCAN", "place": "the second atomic layer of Ge", "sort": "in place of Ge", "height_over_the_boundary_A": -2.4, "neighbours": "4 Ge at 2.57 to 2.69 Å", "replaces_atom": 79, "counts_as_the_interface": true, "energy_eV": {"r2SCAN": 0.0, "HSE06": 0.0}, "electron_barrier_shift_eV": {"r2SCAN": 0.09, "HSE06": 0.11}}, {"relaxed_in": "r2SCAN", "place": "the first atomic layer of Ge", "sort": "in place of Ge", "height_over_the_boundary_A": -1.1, "neighbours": "2 Ge at 2.61 Å and 4 Al at 2.84 Å", "replaces_atom": 80, "counts_as_the_interface": true, "energy_eV": {"r2SCAN": 0.16}, "electron_barrier_shift_eV": {"r2SCAN": 0.03}}, {"relaxed_in": "r2SCAN", "place": "the interior of Al", "sort": "in place of Al", "height_over_the_boundary_A": 6.9, "neighbours": "12 Al at 2.88 to 2.91 Å", "replaces_atom": 86, "counts_as_the_interface": false, "energy_eV": {"r2SCAN": 0.92}}, {"relaxed_in": "r2SCAN", "place": "the interior of Al", "sort": "in place of Al", "height_over_the_boundary_A": 7.0, "neighbours": "12 Al at 2.88 to 2.91 Å", "replaces_atom": 83, "counts_as_the_interface": false, "energy_eV": {"r2SCAN": 0.91}}], "change_in_an_electrons_potential_energy": {"about": "In r²SCAN, with the dopant on that lowest site: the median over the other atoms in slices of 4 Å, against the deep atoms of Ge.", "height_over_the_boundary_A": [-29, -26, -22, -18, -13, -10, -6, -2, 2, 6, 10, 14, 17], "eV": [0.0, 0.0, 0.0, 0.0, 0.0, 0.0, 0.01, -0.04, -0.08, -0.08, -0.09, -0.09, -0.09]}, "why_null": ["For the lower density's energy from Ge and the lower density's shift: the wider cell rearranged away from the dopant."], "structures": {"about": "Cartesian positions in Å, both relaxed in r²SCAN. The doped one has the lowest site at the interface, and began from PET-MAD's relaxed structure. Atoms count from 1.", "cell": [[8.0261, 0.0, 0.0], [0.0, 8.0261, 0.0], [0.0, 0.0, 60.7106]], "boundary_z": 37.21, "held_atoms": [1, 2, 8, 9, 15, 16, 22, 23, 29, 30, 31, 32, 33, 34, 35, 36, 128, 129, 133, 134, 138, 139, 143, 144, 148, 149, 153, 154, 158, 159, 163, 164], "clean": ["Ge 4.321 4.016 8.206", "Ge 3.968 6.022 9.535", "Ge 5.979 2.009 10.953", "Ge 6.029 4.016 12.371", "Ge 0.010 0.002 13.792", "Ge 0.005 2.009 15.214", "Ge 2.012 6.021 16.637", "Ge 4.321 0.003 8.206", "Ge 3.968 2.009 9.535", "Ge 5.979 6.022 10.953", "Ge 6.029 0.002 12.371", "Ge 0.010 4.015 13.792", "Ge 0.005 6.022 15.214", "Ge 2.012 2.008 16.637", "Ge 0.307 4.016 8.206", "Ge 7.981 6.022 9.535", "Ge 1.966 2.009 10.952", "Ge 2.016 4.015 12.371", "Ge 4.023 0.002 13.792", "Ge 4.018 2.009 15.214", "Ge 6.025 6.021 16.637", "Ge 0.308 0.003 8.206", "Ge 7.981 2.009 9.535", "Ge 1.966 6.022 10.952", "Ge 2.016 0.002 12.371", "Ge 4.023 4.015 13.792", "Ge 4.018 6.022 15.214", "Ge 6.025 2.008 16.637", "H 5.827 4.016 7.945", "H 3.671 4.016 6.823", "H 5.828 0.003 7.946", "H 3.671 0.003 6.823", "H 1.815 4.016 7.948", "H 7.686 4.016 6.822", "H 7.685 0.004 6.822", "H 1.815 0.003 7.946", "Ge 2.012 0.002 18.060", "Ge 4.019 4.015 19.483", "Ge 4.019 6.021 20.907", "Ge 6.026 2.008 22.330", "Ge 6.027 4.014 23.754", "Ge 0.007 0.001 25.177", "Ge 0.008 2.007 26.601", "Ge 2.014 6.020 28.024", "Ge 2.015 0.000 29.448", "Ge 4.022 4.013 30.872", "Ge 2.012 4.015 18.060", "Ge 4.019 0.001 19.483", "Ge 4.019 2.008 20.907", "Ge 6.026 6.021 22.330", "Ge 6.027 0.001 23.754", "Ge 0.007 4.014 25.177", "Ge 0.008 6.020 26.601", "Ge 2.014 2.007 28.024", "Ge 2.015 4.013 29.448", "Ge 4.021 0.000 30.872", "Ge 6.025 0.002 18.060", "Ge 0.006 4.014 19.483", "Ge 0.006 6.021 20.907", "Ge 2.013 2.008 22.330", "Ge 2.014 4.014 23.754", "Ge 4.020 0.001 25.177", "Ge 4.021 2.007 26.601", "Ge 6.027 6.020 28.024", "Ge 6.028 0.000 29.448", "Ge 0.008 4.013 30.872", "Ge 6.025 4.015 18.060", "Ge 0.006 0.001 19.483", "Ge 0.006 2.008 20.907", "Ge 2.013 6.021 22.330", "Ge 2.014 0.001 23.754", "Ge 4.020 4.014 25.177", "Ge 4.021 6.020 26.601", "Ge 6.027 2.007 28.024", "Ge 6.028 4.013 29.447", "Ge 0.009 0.000 30.872", "Ge 4.022 6.020 32.296", "Ge 6.029 2.006 33.722", "Ge 6.030 4.013 35.158", "Ge 0.011 -0.001 36.727", "Al 4.026 6.018 38.415", "Al 6.033 8.024 42.441", "Al 4.027 8.023 44.423", "Al 6.033 6.017 40.455", "Al 4.027 6.017 42.447", "Al 2.021 6.017 44.401", "Al 0.013 4.011 40.532", "Al 2.019 4.011 38.607", "Ge 4.022 2.006 32.296", "Ge 6.029 6.019 33.721", "Ge 6.030 0.000 35.158", "Ge 0.011 4.012 36.727", "Al 4.026 2.005 38.416", "Al 6.033 4.011 42.441", "Al 4.027 4.010 44.423", "Al 6.033 2.004 40.455", "Al 4.027 2.004 42.447", "Al 2.021 2.004 44.401", "Al 0.013 8.024 40.532", "Al 2.019 8.024 38.607", "Ge 0.009 6.019 32.296", "Ge 2.016 2.006 33.721", "Ge 2.017 4.013 35.158", "Ge 4.024 8.025 36.727", "Al 0.013 6.018 38.416", "Al 2.020 8.024 42.441", "Al 0.014 8.023 44.423", "Al 2.020 6.017 40.455", "Al 0.014 6.017 42.447", "Al 6.034 6.017 44.401", "Al 4.026 4.011 40.532", "Al 6.032 4.011 38.607", "Ge 0.009 2.007 32.296", "Ge 2.016 6.019 33.722", "Ge 2.017 0.000 35.158", "Ge 4.024 4.012 36.727", "Al 0.013 2.005 38.415", "Al 2.020 4.011 42.441", "Al 0.014 4.010 44.423", "Al 2.020 2.004 40.455", "Al 0.014 2.004 42.447", "Al 6.034 2.004 44.401", "Al 4.026 8.024 40.532", "Al 6.032 8.024 38.607", "Al 6.034 8.023 46.364", "Al 4.028 8.023 48.312", "Al 2.022 8.022 50.267", "Al 0.016 8.022 52.225", "Al 6.041 8.022 54.211", "Al 4.028 6.016 46.370", "Al 2.022 6.016 48.319", "Al 0.016 6.016 50.270", "Al 6.035 6.015 52.225", "Al 4.035 6.015 54.211", "Al 6.034 4.010 46.364", "Al 4.028 4.010 48.312", "Al 2.022 4.009 50.267", "Al 0.016 4.009 52.225", "Al 6.041 4.009 54.211", "Al 4.028 2.003 46.370", "Al 2.022 2.003 48.319", "Al 0.015 2.003 50.270", "Al 6.035 2.002 52.225", "Al 4.035 2.002 54.211", "Al 2.021 8.023 46.364", "Al 0.015 8.023 48.312", "Al 6.035 8.022 50.267", "Al 4.029 8.022 52.225", "Al 2.028 8.022 54.211", "Al 0.015 6.016 46.370", "Al 6.035 6.016 48.319", "Al 4.029 6.016 50.270", "Al 2.022 6.015 52.225", "Al 0.022 6.015 54.211", "Al 2.021 4.010 46.364", "Al 0.015 4.010 48.312", "Al 6.035 4.009 50.267", "Al 4.029 4.009 52.225", "Al 2.028 4.009 54.211", "Al 0.015 2.003 46.370", "Al 6.035 2.003 48.319", "Al 4.029 2.003 50.270", "Al 2.022 2.002 52.225", "Al 0.022 2.002 54.211"], "doped": ["Ge 4.321 4.016 8.177", "Ge 3.968 6.023 9.506", "Ge 5.979 2.010 10.922", "Ge 6.029 4.016 12.339", "Ge 0.010 0.003 13.759", "Ge 0.005 2.010 15.180", "Ge 2.012 6.023 16.601", "Ge 4.321 0.003 8.177", "Ge 3.968 2.009 9.506", "Ge 5.979 6.023 10.922", "Ge 6.029 0.003 12.339", "Ge 0.010 4.016 13.759", "Ge 0.005 6.023 15.180", "Ge 2.012 2.011 16.601", "Ge 0.307 4.016 8.177", "Ge 7.981 6.022 9.505", "Ge 1.966 2.010 10.922", "Ge 2.016 4.016 12.339", "Ge 4.023 0.003 13.759", "Ge 4.018 2.010 15.180", "Ge 6.025 6.023 16.602", "Ge 0.308 0.003 8.176", "Ge 7.981 2.009 9.506", "Ge 1.966 6.023 10.922", "Ge 2.016 0.003 12.339", "Ge 4.023 4.017 13.758", "Ge 4.018 6.023 15.180", "Ge 6.025 2.010 16.602", "H 5.828 4.016 7.916", "H 3.671 4.016 6.793", "H 5.828 0.003 7.916", "H 3.672 0.003 6.793", "H 1.815 4.016 7.918", "H 7.686 4.016 6.793", "H 7.685 0.004 6.792", "H 1.815 0.003 7.916", "Ge 2.012 0.003 18.021", "Ge 4.018 4.016 19.446", "Ge 4.018 6.024 20.867", "Ge 6.026 2.007 22.288", "Ge 6.026 4.016 23.704", "Ge 0.006 0.003 25.139", "Ge 0.004 2.014 26.556", "Ge 2.014 6.010 27.971", "Ge 2.014 0.002 29.366", "Ge 4.022 4.016 30.845", "Ge 2.012 4.016 18.023", "Ge 4.018 0.003 19.444", "Ge 4.018 2.009 20.867", "Ge 6.026 6.025 22.287", "Ge 6.026 0.003 23.714", "Ge 0.002 4.016 25.129", "Ge 0.004 6.017 26.556", "Ge 2.014 2.021 27.971", "Ge 2.014 4.015 29.417", "Ge 3.999 0.003 30.801", "Ge 6.025 0.003 18.023", "Ge 0.006 4.016 19.446", "Ge 0.007 6.024 20.867", "Ge 2.013 2.009 22.291", "Ge 2.013 4.016 23.712", "Ge 4.021 0.003 25.138", "Ge 4.024 2.014 26.556", "Ge 6.027 6.020 27.985", "Ge 6.028 0.003 29.406", "Ge 0.007 4.016 30.845", "Ge 6.025 4.016 18.024", "Ge 0.007 0.003 19.444", "Ge 0.007 2.009 20.867", "Ge 2.013 6.024 22.291", "Ge 2.013 0.003 23.716", "Ge 4.024 4.016 25.129", "Ge 4.024 6.018 26.556", "Ge 6.027 2.012 27.985", "Ge 6.027 4.016 29.416", "Ge 0.031 0.003 30.802", "Ge 4.020 6.044 32.249", "Ge 6.028 1.932 33.651", "In 6.031 4.013 35.166", "Ge 0.004 -0.001 36.705", "Al 4.019 6.046 38.440", "Al 6.033 8.023 42.442", "Al 4.032 8.023 44.427", "Al 6.033 6.011 40.456", "Al 4.030 6.020 42.453", "Al 2.021 6.014 44.407", "Al 0.004 4.010 40.549", "Al 2.019 4.010 38.625", "Ge 4.020 1.987 32.248", "Ge 6.028 6.095 33.652", "Ge 6.030 0.001 35.119", "Ge 0.131 4.012 36.820", "Al 4.019 1.977 38.441", "Al 6.033 4.010 42.445", "Al 4.030 4.010 44.428", "Al 6.033 2.010 40.456", "Al 4.030 2.000 42.453", "Al 2.021 2.006 44.407", "Al 0.013 8.024 40.540", "Al 2.019 8.024 38.611", "Ge 0.010 6.044 32.249", "Ge 2.016 1.997 33.689", "Ge 2.017 4.015 35.123", "Ge 4.031 8.025 36.705", "Al 0.019 6.046 38.440", "Al 2.020 8.023 42.441", "Al 0.009 8.023 44.427", "Al 2.020 6.014 40.467", "Al 0.010 6.020 42.452", "Al 6.034 6.013 44.409", "Al 4.035 4.011 40.550", "Al 6.032 4.011 38.549", "Ge 0.010 1.988 32.249", "Ge 2.015 6.033 33.688", "Ge 2.017 0.002 35.145", "Ge 3.905 4.012 36.819", "Al 0.020 1.977 38.441", "Al 2.020 4.010 42.456", "Al 0.012 4.010 44.428", "Al 2.019 2.007 40.467", "Al 0.010 2.000 42.452", "Al 6.034 2.007 44.409", "Al 4.026 8.024 40.540", "Al 6.032 8.024 38.598", "Al 6.034 8.023 46.368", "Al 4.028 8.022 48.315", "Al 2.022 8.022 50.264", "Al 0.016 8.022 52.225", "Al 6.041 8.022 54.211", "Al 4.028 6.016 46.373", "Al 2.022 6.015 48.320", "Al 0.014 6.015 50.270", "Al 6.036 6.015 52.225", "Al 4.035 6.015 54.211", "Al 6.034 4.010 46.370", "Al 4.032 4.009 48.313", "Al 2.022 4.009 50.266", "Al 0.016 4.009 52.225", "Al 6.041 4.009 54.211", "Al 4.028 2.004 46.373", "Al 2.022 2.004 48.320", "Al 0.014 2.003 50.270", "Al 6.036 2.002 52.225", "Al 4.035 2.002 54.211", "Al 2.021 8.023 46.365", "Al 0.016 8.022 48.314", "Al 6.035 8.022 50.269", "Al 4.029 8.022 52.225", "Al 2.028 8.022 54.211", "Al 0.015 6.016 46.373", "Al 6.035 6.014 48.322", "Al 4.030 6.015 50.270", "Al 2.022 6.015 52.225", "Al 0.022 6.015 54.211", "Al 2.021 4.010 46.370", "Al 0.012 4.009 48.313", "Al 6.035 4.009 50.269", "Al 4.029 4.009 52.225", "Al 2.028 4.009 54.211", "Al 0.015 2.004 46.373", "Al 6.035 2.004 48.322", "Al 4.030 2.003 50.270", "Al 2.022 2.002 52.225", "Al 0.022 2.002 54.211"]}, "notes_on_the_results": {"warnings": ["On some of the other sites r²SCAN's Fermi level reaches a band edge, which limits their shifts.", "In r²SCAN a site about halfway to the interior of Ge differs from the like site there by −0.12 eV, so that reference depends on its depth or its neighbours."]}, "run_times": ["r²SCAN relaxation in our DFT code, 20 runs (164 atoms): 214 to 760 s each on 16 vCPUs (AMD EPYC).", "search of the dopant's sites with the learned potential PET-MAD (164 atoms): 331 s on 16 vCPUs (Intel Xeon).", "r²SCAN single point in our DFT code, 21 runs (1 to 164 atoms): 5 to 509 s each on 16 vCPUs (AMD EPYC).", "HSE06 single point in our DFT code, 4 runs (164 atoms): 206 to 320 s each on 60 vCPUs (AMD EPYC, Intel Xeon).", "HSE06 single point in our DFT code, 4 runs (164 atoms): 138 to 167 s each on 32 vCPUs (AMD EPYC).", "r²SCAN relaxation in our DFT code, 6 runs (328 atoms): 268 to 620 s each on 32 vCPUs (AMD EPYC).", "r²SCAN single point in our DFT code, 3 runs (328 atoms): 461 to 606 s each on 32 vCPUs (AMD EPYC).", "r²SCAN band edges of a bulk crystal in our DFT code, 2 runs (2 atoms): 6 to 7 s each on 16 vCPUs (AMD EPYC).", "HSE06 band edges of a bulk crystal in our DFT code (2 atoms): 9 s on 16 vCPUs (AMD EPYC)."]}